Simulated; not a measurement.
{"formula": "AgV3O8", "space_group": "P2_1/m", "property": "relaxed structure and formation energy", "method": {"name": "r²SCAN", "program": "dft", "known_error": "On oxides and halides in our tests, it missed measured formation enthalpies by 0.07 eV per atom and volumes by 1% on average. Its competing phases and elements may have used any of our builds. Put on one zero, their energies agreed within 0.13 meV per atom in nine of ten, but about one magnetic run in fifty ended in another state."}, "notes": ["A learned potential took the relaxation's first steps, and DFT finished it. No distortion of lower symmetry was looked for, except any that an order of spins or orbitals brings, so the crystal may be unstable against one.", "The hull is built from a list of measured and predicted phases of these elements, in the same method. Most of those were relaxed by a learned potential and then loosely by DFT, which in a few left the potential's cell as it was.", "In our tests the cohesive energies of 22 transition metals missed by 0.4 eV per atom on average, and a compound carries its elements' errors in proportion.", "A label such as V1 counts that element's sites, in the structure's order.", "The formation energy is relative to fcc Ag, bcc V and O₂ molecules.", "The relaxed crystal is itself among the listed phases, one from the Materials Project.", "r²SCAN puts Cu's and Ag's filled d levels too high, so such a compound's gap is typically 0.8 to 1.5 eV too narrow, and can close."], "structure": {"cell": {"a": 7.245, "b": 3.559, "c": 12.131, "beta": 107.24}, "sites": [["Ag", "2e", 0.1879, 0.25, 0.184], ["V", "2e", 0.6839, 0.25, 0.042], ["V", "2e", 0.7395, 0.25, 0.3078], ["V", "2e", 0.8819, 0.25, 0.5766], ["O", "2e", 0.0456, 0.25, 0.4293], ["O", "2e", 0.1772, 0.25, 0.6742], ["O", "2e", 0.3983, 0.25, 0.9592], ["O", "2e", 0.524, 0.25, 0.2218], ["O", "2e", 0.6914, 0.25, 0.4484], ["O", "2e", 0.7823, 0.25, 0.6794], ["O", "2e", 0.8024, 0.25, 0.9473], ["O", "2e", 0.855, 0.25, 0.1752]], "relaxed_in": "r²SCAN", "before_relaxation": {"source": "a calculated one from the Materials Project", "space_group": "P2_1/m", "cell": {"a": 7.193, "b": 3.572, "c": 12.107, "beta": 106.94}, "sites": [["Ag", "2e", 0.1911, 0.25, 0.1849], ["V", "2e", 0.6845, 0.25, 0.0424], ["V", "2e", 0.7409, 0.25, 0.3074], ["V", "2e", 0.8805, 0.25, 0.5763], ["O", "2e", 0.0457, 0.25, 0.4293], ["O", "2e", 0.1761, 0.25, 0.6738], ["O", "2e", 0.3975, 0.25, 0.9586], ["O", "2e", 0.5229, 0.25, 0.2184], ["O", "2e", 0.6879, 0.25, 0.4478], ["O", "2e", 0.7786, 0.25, 0.6806], ["O", "2e", 0.8046, 0.25, 0.946], ["O", "2e", 0.8598, 0.25, 0.1758]]}}, "values": {"formation_energy_eV_per_atom": -2.23, "energy_above_hull_meV_per_atom": 0, "cohesive_energy_eV_per_atom": 5.53, "band_gap_eV": 0.94, "gap_is_direct": false, "least_direct_gap_eV": 0.99, "density_g_per_cm3": 4.32, "volume_Å3_per_atom": 12.45, "magnetic_order": "none", "dimensions_of_bonding": 3, "is_polar": false, "nearest_neighbours_Å": {"V–O": 1.6, "Ag–O": 2.34}, "neighbours": {"Ag": "6 O (1 at 2.34, 1 at 2.38 and 4 at 2.40 Å) [AgO₆ octahedron, angles 84 to 101°]", "V1": "5 O at 1.63 to 2.01 Å [distorted VO₅ square pyramid]", "V2": "6 O (1 at 1.60, 4 at 1.84 to 2.02 and 1 at 2.27 Å) [VO₆ octahedron, uneven bonds, angles 73 to 107°]", "V3": "6 O (4 at 1.62 to 1.86, 1 at 2.12 and 1 at 2.42 Å) [VO₆ octahedron, uneven bonds, angles 76 to 106°]", "O1": "4 V (2 at 1.86, 1 at 2.27 and 1 at 2.42 Å, the nearest two 146° apart)", "O2": "3 V (2 at 1.87 and 1 at 2.12 Å, the nearest two 144° apart)", "O3": "3 V (2 at 1.88 and 1 at 2.01 Å)", "O4": "1 V at 1.60 Å and 1 Ag at 2.34 Å (V–O–Ag 152°)", "O5": "2 V at 1.75 and 1.84 Å (121° apart)", "O6 and O7": "1 V at 1.62 to 1.63 Å and 2 Ag at 2.40 Å", "O8": "2 V at 1.72 and 2.02 Å (113° apart) and 1 Ag at 2.38 Å"}, "shortest_distances_of_other_pairs_Å": {"V–V": 3.11, "Ag–V": 3.55, "Ag–Ag": 3.56}, "lowest_mixture_of_other_formulas": [{"formula": "Ag2V4O11", "space_group": "C2/m", "share_of_atoms": 0.708, "formation_energy_eV_per_atom": -2.115, "structure_is_from": "the Materials Project"}, {"formula": "V2O5", "space_group": "P4/n", "share_of_atoms": 0.292, "formation_energy_eV_per_atom": -2.478, "structure_is_from": "our own calculations"}], "energy_above_that_mixture_meV_per_atom": -9}, "notes_on_the_results": {"notes": ["Through its 6 O, Ag shares edges with 2 Ag, and corners with 7 V. Through its 5 O, V1 shares edges with 2 V, and corners with 3 Ag and 3 V (V–O–V 113 to 143°). Through its 6 O, V2 shares edges with 3 V, and corners with 2 Ag and 3 V (V–O–V 113 to 144°). Through its 6 O, V3 shares edges with 5 V, and corners with 2 Ag and 2 V (V–O–V 146°).", "The V₂O₅ in the mixture lies 12 meV per atom below a measured form, which is in space group Pmmn (COD 2020756).", "Learned potentials relaxed some other structures of this formula and put them higher, and DFT didn't calculate them. The nearest is in space group C2/m, and is estimated to lie about 65 meV per atom higher.", "No lower state came from starting with parallel or opposed spins.", "The band gap is indirect, from a point near k = (0.5, 0.19, 0) to the zone-boundary point k = (0, 0, 0.5). The least direct gap lies at the zone-boundary point k = (0.5, 0, 0). Here k is in the reciprocal axes of the conventional cell."]}, "run_times": {"relaxation_and_ground_state": ["The learned potential PET-OMat, first guess at the structure, which DFT may not use (24 atoms): 10 s on 4 vCPUs (AMD EPYC).", "r²SCAN single point, 2 runs (24 atoms): 19 s (48 k-points, light settings) and 27 s (40 k-points, spin-polarised) on 4 vCPUs.", "r²SCAN single point, 5 runs: from 7 s (24 atoms, 48 k-points, spin-polarised, light settings) to 50 s (24 atoms, 140 k-points) on 16 vCPUs, summing to 1.8 min.", "r²SCAN relaxation (24 atoms, 60 k-points, 8 steps): 35 s on 4 vCPUs (Intel Xeon 6975P-C).", "r²SCAN single point with band energies, 2 runs (24 atoms, 72 k-points): 18 s (bands at 53 k-points) and 54 s (bands at 149 k-points) on 4 vCPUs.", "Together these used 40 vCPU-minutes."]}}